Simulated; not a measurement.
{"formula": "ScIr3B2", "space_group": "P6/mmm", "property": "surface energy and work function", "of": {"face": "(1 0 -1 0)", "terminations": ["B, with 2 Ir at 0.80 Å beneath it as cut", "ScIr, with B at 1.60 Å beneath it as cut"]}, "method": {"name": "r²SCAN on a slab", "program": "dft", "known_error": "In our r²SCAN tests on four faces of Fe and Ni, work functions were 0.25 to 1.0 eV too low, and Fe's mean surface energy matched measurement; other magnets' are untested."}, "notes": ["The slab was started in the crystal's magnetic order, and no other was tried at the face.", "The surface stress is rough: in our test on one face of a metal, it went from 0.8 to 1.9 N/m with the mesh and the thickness.", "The cut breaks 24.9 Sc–Ir (3.13 Å), 18.7 Sc–B (3.20 Å), 12.4 Ir–B (2.16 Å) and 12.4 Ir–Ir (2.77 Å) bonds per nm², for the two new faces together.", "The slab's two sides differ, so its energy and stress are their means, and any pair of numbers is in the order of the terminations.", "The slab is bare and stoichiometric. A learned potential (PET-OMat) chose its cut and starting positions, from which r²SCAN relaxed it, with its middle held. A reconstruction may have been missed, and no other thickness was tried.", "The values leave out spin–orbit coupling.", "The remaining notes are on the crystal's structure and ground state.", "r²SCAN can give a metal moments that are too large, or that the real one lacks, and can choose the wrong order."], "caution": "The crystal's structure or ground state is in some doubt; see the notes after the results.", "structure": {"cell": {"a": 5.54, "c": 2.901}, "sites": [["Sc", "1a", 0, 0, 0], ["Ir", "3g", 0.5, 0, 0.5], ["B", "2c", "1/3", "2/3", 0]], "relaxed_in": "r²SCAN", "starting_structure": "a calculated one from the Materials Project", "slab": {"atoms": 24, "thickness_A": 19.2, "surface_cell": {"a": 2.9, "b": 5.54, "gamma": 90.0}}}, "values": {"mean_surface_energy_J_per_m2": 2.3, "work_function_eV": [5.27, 4.98], "mean_tensile_surface_stress_averaged_over_directions_N_per_m": 1.7, "outer_atoms_move_out_from_slab_middle_A": [{"B": -0.19}, {"Sc": -0.35, "Ir": 0.05}]}, "ground_state": {"method": "r²SCAN", "program": "dft", "energy_above_hull_meV_per_atom": 57, "magnetic_order": "antiferromagnetic", "kind_of_order_is_decided_in_this_method": false}, "notes_on_the_results": {"notes": ["Another cut of this face gives 2.06 J/m², as the mean of its two sides.", "Another cut of this face gives 2.31 J/m².", "The remaining notes are on the crystal's structure and ground state.", "The magnetic order is undecided, since the lowest states are too close to rank with confidence."]}, "run_times": {"this_property": ["The learned potential PET-OMat, first guess at the structure, which DFT may not use (12 atoms): 7 s on 4 vCPUs (Intel Xeon).", "The learned potential PET-OMat, screening and relaxations of candidate slabs, 3 runs (at most 96 atoms): from 44 s (1 face) to 3.3 min (10 faces) on 16 vCPUs (Intel Xeon), summing to 5.4 min.", "r²SCAN relaxation in a fixed cell, 9 runs (spin-polarised, cell with vacuum): from 76 s (24 atoms, 91 k-points, 5 steps) to 13 min (72 atoms, 20 k-points, 10 steps) on 16 vCPUs (AMD EPYC), summing to 60 min.", "r²SCAN single point, 13 runs: from 19 s (12 atoms, 1,380 k-points) to 4.4 min (48 atoms, 95 k-points, spin-polarised, cell with vacuum) on 16 vCPUs (AMD EPYC), summing to 21 min.", "Together these used 23 vCPU-hours.", "These runs were for 6 cuts of its faces together."]}}